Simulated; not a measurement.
{"formula": "Mg4NiAg2", "space_group": "R-3m", "property": "optical response and colour of a metal", "method": {"name": "r²SCAN", "program": "dft", "known_error": "In our tests on 21 metals, its reflectance near 633 nm missed the measured one by 4 percentage points in the median, but by 19 to 28 in copper, TiN and AuAl₂, and in an earlier test by 38 in VN."}, "notes": ["The spectrum is that of independent particles, without local fields or spin–orbit coupling. The free electrons' damping isn't calculated, but taken as 0.1 eV. The transitions between bands are smeared by 0.1 eV, and their lifetimes, which would smooth peaks and dips, are left out.", "A reflectance is a flat surface's at normal incidence, and the colour is that of its mirror reflection in daylight. They and ε are means over polarisations. The film is free-standing and has that mean ε, and the sunlight is AM1.5G. The sphere is far smaller than the wavelength, and a value for a range is a mean over photon energy. The dip is the lowest clear local minimum from 390 to 750 nm, and its place is only rough.", "r²SCAN puts the filled d bands of Ag too high, so any transitions from them begin too low, in a true metal by some tenths of an eV.", "The lowest plasmon is taken as the first energy at which ε₁ rises through zero with an ε₂ under 2, or under 5 if that zero is sharp. The strongest peak of energy loss can lie far higher. Over 8 eV ε₁ often grazes zero, so the plasmon can be many eV wide, and another zero could have counted. Its energy hasn't been tested against measurement."], "structure": {"cell": {"a": 4.514, "c": 22.059}, "sites": [["Mg", "6c", 0, 0, 0.1253], ["Mg", "6c", 0, 0, 0.3754], ["Ni", "3a", 0, 0, 0], ["Ag", "6c", 0, 0, 0.254]], "relaxed_in": "r²SCAN", "starting_structure": "a calculated one from the Alexandria database"}, "values": {"unscreened_plasma_energy_of_free_electrons_eV": 5.51, "least_unscreened_plasma_energy_over_polarisations_eV": 4.7, "polarisation_of_plasmon_and_onset": "across c", "lowest_plasmon_eV": 10.09, "interband_onset_eV": null, "reflectance_percent": {"450 nm": 66, "550 nm": 64, "633 nm": 69, "650 nm": 70}, "permittivity_at_633_nm": {"ε1": -12, "ε2": 15}, "dip_in_reflectance": {"wavelength_nm": 560, "reflectance_percent": 64}, "interband_ε2": {"0.5 eV": 57, "0.75 eV": 38, "1 eV": 48, "1.25 eV": 36, "1.5 eV": 24, "2 eV": 14, "3 eV": 8.3, "5 eV": 2.5}, "plasmonic_quality_−ε1/ε2_at_633_nm": 0.84, "colour_CIELAB": {"L*": 85, "a*": 3, "b*": -2, "C*": 3}, "sunlight_absorbed_by_an_opaque_piece_percent": 28, "daylight_through_a_10_nm_film_percent": 27, "width_of_hyperbolic_range_eV": 0.0, "absorption_of_a_small_sphere_in_water_um2_per_um3": {"400 to 700 nm": 17, "700 to 1350 nm": 3.6}, "mean_interband_ε2_from_800_to_2500_nm": 40}, "ground_state": {"method": "r²SCAN", "program": "dft", "energy_above_hull_meV_per_atom": 83, "magnetic_order": "none"}, "notes_on_the_results": {"notes": ["The free electrons' plasma energy is 5.51 eV (5.9 across c and 4.7 along c). The plasmon is given for light polarised across c, where the crystal conducts best. With the transitions between bands, the lowest plasmon lies at 10.09 eV, where that polarisation's ε₁ rises through zero and ε₂, with the free electrons' part, is 0.94.", "For light polarised across c, the ε₂ of the transitions between bands is already over 1 at 0.3 eV, the lowest energy that is looked at, so no onset is given. A clear window, in which it stays under 1 just above the plasmon, is looked for only where the plasmon lies under 5 eV.", "At 633 nm, depending on the polarisation, it reflects 70% across c and 67% along c, a contrast of 3 points.", "The absorption of a small sphere of it in water has no strong, clear peak between 0.5 and 5 eV, but rises to 192 μm² per μm³ by 5 eV. The sphere's plasmon needs ε₁ near −3.5 and a small ε₂."]}, "run_times": {"this_property": ["r²SCAN single point with independent-particle optics (7 atoms, 500 k-points, 94 bands, k·p interpolation between the k-points): 1.9 min on 4 vCPUs (Intel Xeon)."]}}